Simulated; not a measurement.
{"formula": "Ca3Ni2Ge2", "space_group": "Pbcm", "property": "orbital make-up of the electronic states", "method": {"name": "r²SCAN, with Löwdin's projections of the states", "program": "our DFT code", "known_error": "In our tests on 61 crystals, our DFT code and VASP agreed within 0.05 eV on a centre and 1 point on a share nine times in ten, but another choice of orbitals often changes a share by 10 to 60% of itself, and typically moves a centre by 0.1 eV, or by 0.3 for an early metal's d and 0.7 for a metal's p."}, "notes": ["Our DFT code projects the states on free atoms' orbitals, made orthogonal by Löwdin's method, and our own script averages over energy, so counts and shares are approximate.", "A shell's centre is the mean energy of the middle 80% of its filled states, over all its element's atoms, and its marks are the means around their 10% and 90% points. Its count includes its share of the bonds, so a formally empty shell has one too.", "Energies are from the Fermi level, and states are counted down to −12 eV, or −17 for Ge 4s and Ge 4p. A shell may have gaps between its marks, so its centre is a mean and needn't be a level. Weight in a distant band can pull a mark far out, and the centre too.", "Densities of states are of both spins, and are converged to about 5%, except beside narrow peaks and in dips. Those at the Fermi level are averaged over about 0.1 eV, so beside a steep edge they take in its tail.", "The rest of the states lies in shells that aren't named, such as most elements' outer s, or in no orbital, as between the atoms. Most metals' empty p shells aren't projected on, so their neighbours' counts and shares take in part of that weight.", "The empty d shell of Ca is projected on for the shares, and not for the counts.", "The d shell of Ca is wide enough to take in part of the neighbours' states, so its weight at the Fermi level can be too high."], "values": {"filled_shells": {"Ni 3d": {"electrons_per_atom": 9.0, "centre_eV": -1.78, "lower_mark_eV": -2.9, "upper_mark_eV": -0.9}, "Ge 4s": {"electrons_per_atom": 1.6, "centre_eV": -8.63, "lower_mark_eV": -9.5, "upper_mark_eV": -5.5}, "Ge 4p": {"electrons_per_atom": 3.9, "centre_eV": -2.41, "lower_mark_eV": -4.2, "upper_mark_eV": -0.6}}, "states_at_the_fermi_level_per_eV_per_atom": 0.36, "mean_states_per_eV_per_atom_in_ranges_from_the_fermi_level": {"−1.5 to 0 eV": 0.79, "−0.3 to 0 eV": 0.43, "0 to 0.3 eV": 0.31, "0 to 1.5 eV": 0.49}, "shares_at_the_fermi_level_percent": {"Ni 3d": 35, "Ge 4p": 30, "Ca 3d": 23, "Ge 4s": 1, "the rest": 10}, "states_at_the_fermi_level_per_eV_per_atom_of_its_element": {"Ca 3d": 0.2, "Ni 3d": 0.44, "Ge 4s": 0.018, "Ge 4p": 0.38}}, "structure": {"cell": {"a": 5.575, "b": 7.974, "c": 12.819}, "sites": [["Ca", "4d", 0.1503, 0.2406, 0.25], ["Ca", "8e", 0.3658, 0.6138, 0.6034], ["Ni", "8e", 0.1158, 0.5238, 0.0834], ["Ge", "4c", 0.1097, 0.25, 0], ["Ge", "4d", 0.3236, 0.5878, 0.25]], "relaxed_in": "r²SCAN", "starting_structure": "a calculated one from the Alexandria database"}, "ground_state": {"method": "r²SCAN", "program": "our DFT code", "energy_above_hull_meV_per_atom": 2, "magnetic_order": "none"}, "notes_on_the_results": {"notes": ["Within 1.5 eV of the Fermi level the density of states, per eV and atom and averaged over about 0.1 eV, is highest (2.36) at the lower end of that range. Within 1.5 eV of the Fermi level it is lowest (0.29) at +0.15 eV."]}, "run_times": {"this_property": ["Our DFT code, r²SCAN single point with density of states, 2 runs (28 atoms, 105 k-points, 540-point k-mesh for the density of states): 2.3 to 2.7 min each on 16 vCPUs (Intel Xeon).", "Of these, the runs added for the analysis of the shells (methods run: r²SCAN) used 43 vCPU-minutes.", "Of these, the runs added for the analysis of the Fermi level (methods run: r²SCAN) used 37 vCPU-minutes.", "A calculation may also rest on runs that weren't added for it."]}}